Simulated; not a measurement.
{"step": "MoF6* → MoF5* + F*", "covered_by": "F*, 9 in the cell, or 7.3 a nm²", "face": "tetragonal MoSi₂(112)", "about": "Part of a network of reactions for the thermal atomic layer deposition of MoSi2 on itself. The slab was cut from the crystal at rev-vdW-DF2's lattice (a = 3.215, c = 7.867 Å), and is 8.3 Å thick, with its lowest 57% of atoms held and Si outermost. In rev-vdW-DF2 it had the lowest surface energy of 19 endings of 9 low-index faces that aren't polar, each in its smallest cell, at chemical potentials midway between those of the film's equilibria with its two neighbouring solids. In rev-vdW-DF2's tests of this slab with Cl, CO and an adatom, a finer k-mesh than the energies' moved an energy of adsorption by up to 0.02 eV (1.8%), a wider cell (where the site was the same) by 0.03 eV (2.3%), and more held layers by 0.09 eV (7.4%), where the percentages are of those energies' mean size. Its outer atoms shift off their symmetric places, in patterns that lie within 0.02 eV a cell of one another. The film is taken to be this form of the crystal, though it may grow in another, or be amorphous.", "method": "Plane-wave PAW DFT in our DFT code. rev-vdW-DF2 made the structures and vibrations, from starts that learned potentials proposed, and r²SCAN+rVV10, optB88-vdW and RPBE are single points on those structures. optB88-vdW is close kin to rev-vdW-DF2, so their agreement shows little. RPBE has no dispersion, so it binds large fragments too weakly, to the slab and to each other. A star marks what is adsorbed. Energies are electronic, with no zero-point energy unless they say so. PET-MAD ran with D3 dispersion. The slab is Mo24Si60, with its lowest 48 atoms held, in a cell of 1.24 nm² by 27.5 Å, with a dipole correction. Its k-mesh is 2×2 shifted for structures and 3×3 for energies, which are extrapolated from a Gaussian smearing of 0.2 eV. Each energy had a search for lower electronic states. rev-vdW-DF2's also tested for a magnet, and the other methods have spin only where it found one. In a bond or a structure the slab's atoms are marked (s) and the layer's (l), and z is from the slab's highest atom under the layer alone. Atoms count as bonded within 1.22 times the sum of their covalent radii plus 0.1 Å, and hollows of different stacking aren't told apart. Wavenumbers are with the slab held still, so by the reduced mass the stretch of a bond to one of its atoms is too low, by up to about half where that atom is much the lighter. The layer is held still too, so the stretch of a heavy atom's bond to one of its light atoms can be several times too low. The layer's copies are spectators, and whatever the equation names is added to them. Every structure has that same count, which stay whole on the slab but are arranged anew, and its energy is taken against the layer alone, as its own search arranged it, which needn't be the lowest way. What is added can squeeze the spectators into the rest of a small cell, which can cost more than on a wide face at this coverage. Only a metal atom that is added, bare or in a complex, may bond to spectators, and not if one of its ligands is their like. Any other bond to one counts as another species, and so as another step. Whether such a layer would form, or last at a process's temperature, isn't tested here. Each reactant and product is at its lowest found, in a cell of its own with the whole layer. But MoF6* was sought by landing the free molecule, so a lower form may lie behind a barrier. A path may pass through such a form, and the values still count from the given one.", "the_layer_alone_in_rev-vdW-DF2": {"copies_by_their_bonds": {"F to 1 Si": 7, "F to 1 Mo and 1 Si": 2}, "it_rebuilds_the_face": "It moves atoms of the slab by up to about 1.3 Å."}, "search": "The learned potential PET-MAD began 18 scans and 40 guesses with the bonds half made, tried tops in 64 further arrangements of the spectators, and refined the lowest. DFT tried 2 of its lowest paths, and a lower one may exist. Moves between sites, of the spectators too, are taken to be faster than the step.", "known_errors": ["Against 15 barriers of small molecules on Ru, Rh, Ir and NiAl, derived from measurements (three are those of functionals that match molecular beams, one of them RPBE), the mean absolute error was 0.41 eV (46% of the mean size) in rev-vdW-DF2, 0.50 (55%) in r²SCAN+rVV10, 0.35 (39%) in optB88-vdW and 0.16 (18%) in RPBE. On average rev-vdW-DF2 put the 7 from the gas 0.56 eV (77%) too low, the 5 splittings on the surface 0.29 eV (31%) too low and the 3 recombinations 0.28 eV (22%) too high. In rev-vdW-DF2, 29 differences between them of over 0.2 eV (0.87 on average) were 58% off, and 86% had the right sign. So rev-vdW-DF2 missed our pass mark (0.2 eV and 25%, with differences under 50% off and 85% right in sign). RPBE met it. Trends between faces are barely tested. No measured case had a halogen, a precursor or a large ligand, or was on Mo or a silicide.", "In all 26 whole reactions that were checked against tabulated enthalpies (of metal halides, carbonyls and RuO₄), all four methods put the way from the gaseous precursor to the film too far uphill, by a mean 1.6 to 1.9 eV a molecule (47% to 57% of the mean size). Their spread doesn't show this error, and how it's shared among the steps is unknown.", "That check is of clean faces. Among spectators only two values were checked, water's binding among O on Ru and CO's barrier to burning among O on Rh (with 0.44 of a layer, against the measured 0.5), and the mean absolute error was 0.18 eV (20% of the mean size) in rev-vdW-DF2, 0.33 (37%) in r²SCAN+rVV10, 0.18 (21%) in optB88-vdW and 0.27 (30%) in RPBE. These are too few for a pass.", "A lower arrangement may exist. A fragment that is no step's reactant has seldom had such a start.", "Of 161 random states and tops on covered faces, a search twice as long from another seed found one lower by over 0.1 eV for 29 (18%), by 1.12 eV at most, and only a higher one for 25. It found one for 1 of the 2 that had none.", "In 14 random cases with no spin in the narrower cells, VASP's r²SCAN+rVV10 gave the saddles' heights over their two ends within 0.008 eV of this program's on average (1.0% of their mean size), and 0.04 eV at worst."], "outcome": "The top is a saddle that was converged on DFT's forces, with a negative curvature along its mode. DFT relaxations from its two sides gave the structures before and after it. Those could stop at 0.05 eV/Å, so either may be a shelf and no true minimum. The saddle's mode hardly changes the reacting Mo–F distance, so it's mainly another motion, such as a turn, a slide or an approach to the slab.", "top_above_the_reactants_eV": {"covered": {"r²SCAN+rVV10": 0.18, "optB88-vdW": 0.4, "RPBE": 0.66}, "clean": {"r²SCAN+rVV10": 0.43, "optB88-vdW": 0.35, "RPBE": 0.4}}, "top_above_the_free_molecule_eV": {"covered": {"r²SCAN+rVV10": -1.2, "optB88-vdW": -0.85, "RPBE": 0.59, "signs": "differ, but only by RPBE's"}, "clean": {"r²SCAN+rVV10": -2.73, "optB88-vdW": -2.34, "RPBE": -1.52}}, "rise_of_the_top_from_the_clean_face_eV": {"r²SCAN+rVV10": 1.53, "optB88-vdW": 1.49, "RPBE": 2.11, "signs": "agree"}, "rates": {"about": "By transition-state theory, at kT/h over the highest in free energy of the top and the two sides, with no tunnelling, diffusion or count of equivalent paths. Where two fragments meet, a constant is per site, and is to be multiplied by both coverages. The adsorbate's atoms vibrate harmonically on a rigid slab, with imaginary modes and those under 50 cm⁻¹ raised to that, which understates the entropy of what is loosely bound. They leave out the layer's own vibrations and the entropy of its arrangements. The products apart have no energy here, so no rise to them is counted.", "°C": [200, 300, 400], "forward": {"rev-vdW-DF2_zero_point_change_to_the_top_eV": 0.0, "rev-vdW-DF2_prefactor_over_the_top_at_300_°C_per_s": "3.1e+12", "log10_rate_constant_per_s": {"rev-vdW-DF2": [8.2, 8.9, 9.5], "r²SCAN+rVV10": [10.6, 10.9, 11.2], "optB88-vdW": [8.3, 9.0, 9.6], "RPBE": [5.5, 6.7, 7.6], "range": [5.1, 4.2, 3.6], "range_without_RPBE": [2.4, 2.0, 1.7]}}, "from_the_gas": {"about": "Of an ideal gas that is trapped at every collision, and then either leaves or takes this step, on 15 sites a nm². It assumes a free way to where the path begins, which may be a ready hole in the layer, so the real chance may be orders of magnitude lower.", "collisions_per_site_and_s_at_10_Pa": [5600.0, 5100.0, 4700.0], "log10_chance_per_collision_if_the_way_in_is_free": {"rev-vdW-DF2": [0.0, 0.0, -0.1], "r²SCAN+rVV10": [0.0, 0.0, 0.0], "optB88-vdW": [0.0, 0.0, 0.0], "RPBE": [-9.8, -8.5, -7.6], "range": [9.8, 8.5, 7.6], "range_without_RPBE": [0.0, 0.0, 0.1]}}}, "in_rev-vdW-DF2": {"apart": {"MoF6*": "F to 1 Si (×2)"}, "along_the_path": {"before": {"eV_against_the_top_on_the_structures_mesh": -0.34, "parting_Mo1–F5_Å": 2.37, "bonded": "F to 1 Si (×2)"}, "top": {"eV_against_the_top_on_the_structures_mesh": 0.0, "parting_Mo1–F5_Å": 3.2, "bonded": "Mo to 1 Si; F to 1 Si (×2)"}, "after": {"eV_against_the_top_on_the_structures_mesh": -0.08, "parting_Mo1–F5_Å": 3.38, "bonded": "Mo to 1 Mo and 2 Si; F to 1 Si (×2)"}}, "at_the_top": {"bonds_to_the_slab_Å": {"Mo1–Si(s)": [3.12], "F5–Si(s)": [1.62], "F7–Si(s)": [1.72]}, "own_bonds_Å": {"Mo1–F2": 1.86, "Mo1–F3": 1.86, "Mo1–F4": 1.85, "Mo1–F6": 1.84, "Mo1–F7": 2.21}, "bader_charge_e": -1.5, "bader_charges_e": {"Mo1": 2.44, "F2": -0.6, "F3": -0.58, "F4": -0.52, "F5": -0.86, "F6": -0.54, "F7": -0.83}, "work_function_eV": {"the_layer_alone": 6.12, "with_it": 6.34}, "moment_of_the_cell_μB": 1.36, "wavenumbers_cm-1": "30i 38 55 73 94 104 122 126 141 162 187 195 212 253 320 465 589 623 642 675 682", "to_the_nearest_spectators_Å": ["F2–F(l) 2.66", "F7–F(l) 2.75", "F2–F(l) 2.88"], "structure_Å": "Mo1 0.00 0.00 1.87; F2 -1.56 0.80 1.24; F3 1.42 -1.17 1.62; F4 -0.42 -0.69 3.53; F5 2.88 1.18 1.10; F6 0.68 1.58 2.53; F7 -1.17 -1.72 1.11; Si(s) -1.09 -1.58 -0.59; Si(s) 2.78 1.21 -0.51; F(l) -3.57 2.08 0.06; F(l) 0.46 -3.78 0.30; F(l) -1.32 3.66 1.49"}}, "notes": ["On the clean face, the saddle's mode hardly changes the reacting Mo–F distance, so it's mainly another motion, such as a turn, a slide or an approach to the slab."], "doubts": ["The barrier to getting through the layer from the gas has no estimate here, and may be what limits this step.", "Some of these results are doubtful; see the notes after them."], "notes_on_the_results": {"doubts": ["MoF6*, with the layer, moves an atom of the slab by about 1.21 Å, so it doesn't simply lie on the face as that was cut.", "In MoF6* on the clean face one Mo–F bond is 2.40 Å, against another's 1.86, so that ligand has nearly left.", "The top, with the layer, moves an atom of the slab by about 1.5 Å, so it doesn't simply lie on the face as that was cut."]}, "run_times": ["a search for a fragment's layers with the learned potential PET-MAD (113 atoms): 2,383 s on 16 vCPUs (AMD EPYC).", "anneals by molecular dynamics, and relaxations with a learned potential, and not DFT (93 atoms): 104 s on one shared H100.", "relaxations with a learned potential, and not DFT (93 atoms): 1 s on one shared H100.", "rev-vdW-DF2 relaxation of a slab in our DFT code, 5 runs (93 atoms): 47 to 96 s each on 16 vCPUs (AMD EPYC, Intel Xeon).", "rev-vdW-DF2 single point on a slab in our DFT code, with a search for lower electronic states, 4 runs (93 to 100 atoms): 104 to 411 s each on 16 vCPUs (AMD EPYC, Intel Xeon).", "a search for a fragment's poses with the learned potential PET-MAD (91 atoms): 348 s on 16 vCPUs (AMD EPYC).", "a search for a step's saddles with the learned potential PET-MAD, 2 runs (91 to 100 atoms): 1,068 to 3,186 s each on 16 vCPUs (AMD EPYC).", "a search for a fragment's poses among spectators with the learned potential PET-MAD (100 atoms): 980 s on 16 vCPUs (AMD EPYC).", "rev-vdW-DF2 search for a saddle and its ends in our DFT code, with the learned potential PET-MAD choosing the steps (100 atoms): 2,955 s on 16 vCPUs (AMD EPYC).", "r²SCAN+rVV10 single point on a slab in our DFT code, with a search for lower electronic states, 2 runs (93 to 100 atoms): 100 to 892 s each on 16 vCPUs (AMD EPYC).", "optB88-vdW single point on a slab in our DFT code, with a search for lower electronic states, 2 runs (93 to 100 atoms): 121 to 517 s each on 16 vCPUs (Intel Xeon).", "RPBE single point on a slab in our DFT code, with a search for lower electronic states, 2 runs (93 to 100 atoms): 43 to 219 s each on 16 vCPUs (AMD EPYC).", "rev-vdW-DF2 force constants of an adsorbate by finite differences in our DFT code, 2 runs (100 atoms): 320 to 1,606 s each on 16 vCPUs (AMD EPYC, Intel Xeon)."]}